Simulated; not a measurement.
{"formula": "LiFeAlH6", "space_group": "P6_3", "property": "electric field gradients and quadrupole couplings", "method": {"name": "r²SCAN", "program": "dft", "known_error": "In our tests on 74 crystals, 83 quadrupole couplings of various elements lay typically 10% from the measured ones, and within 25% four times in five, though small ones can be far off."}, "notes": ["The gradients are for atoms at rest. Vzz is the tensor's principal value of largest size. A coupling is the size of eQVzz/h, for the isotope's tabulated quadrupole moment Q (Stone, IAEA, INDC(NDS)-0833, 2021). A site's number counts its element's sites in the structure's order.", "Our tests had no ²H.", "The remaining notes are on the crystal's structure and ground state.", "The gap in r²SCAN is typically 20 to 30% too narrow, by our tests."], "caution": "Some of these results are doubtful; see the notes after them.", "values": {"sites": {"Li": {"Vzz_1e21_V_per_m2": -0.13, "asymmetry": 0.0, "isotope": "7Li", "quadrupole_coupling_size_MHz": 0.126, "highest_NQR_line_MHz": 0.063}, "Fe": {"Vzz_1e21_V_per_m2": 2.91, "asymmetry": 0.0}, "Al": {"Vzz_1e21_V_per_m2": 4.28, "asymmetry": 0.0, "Vzz_axis": "along c", "isotope": "27Al", "quadrupole_coupling_size_MHz": 15.2, "highest_NQR_line_MHz": 4.55}, "H1": {"Vzz_1e21_V_per_m2": 0.82, "asymmetry": 0.85, "isotope": "2H", "quadrupole_coupling_size_MHz": 0.056, "highest_NQR_line_MHz": 0.054}, "H2": {"Vzz_1e21_V_per_m2": 0.94, "asymmetry": 0.82, "isotope": "2H", "quadrupole_coupling_size_MHz": 0.065, "highest_NQR_line_MHz": 0.062}}}, "structure": {"cell": {"a": 4.234, "c": 9.007}, "sites": [["Li", "2b", "1/3", "2/3", 0], ["Fe", "2b", "1/3", "2/3", 0.2876], ["Al", "2a", 0, 0, 0.2789], ["H", "6c", 0.0274, 0.6406, 0.181], ["H", "6c", 0.0643, 0.3676, 0.399]], "relaxed_in": "r²SCAN", "starting_structure": "a calculated one from the Open Quantum Materials Database"}, "ground_state": {"method": "r²SCAN", "program": "dft", "energy_above_hull_meV_per_atom": 0, "magnetic_order": "none"}, "notes_on_the_results": {"notes": ["By Löwdin's projections, Al's p orbital along the axis of Vzz holds 0.50 electrons, and the two across it 0.67 each on average. These counts move charge from anions to cations, so they compare only between sites with like neighbours, and to about 0.03 electron. In our tests an imbalance of under 0.2 electron followed the gradient poorly.", "Where the asymmetry is near 1, Vzz's sign and axis say little."]}, "run_times": {"this_property": ["r²SCAN single point with electric field gradients (18 atoms, 300 k-points): 17 s on 4 vCPUs (Intel Xeon).", "r²SCAN single point (18 atoms, 300 k-points): 17 s on 4 vCPUs (Intel Xeon).", "Together these used 2.3 vCPU-minutes."]}}